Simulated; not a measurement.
{"formula": "Fe4Ni4Rh5", "space_group": "I4/m", "property": "magnetic ground state among collinear orders", "method": {"name": "r²SCAN", "program": "dft", "known_error": "On metals of V to Ni other than oxides and halides in our tests, it told rightly whether a magnet has a net moment or is an antiferromagnet in 82 of 96, made strong magnets' net moments 14% too large on average, and gave moments to 13 of 22 that have no magnetic order. Its competing phases and elements may have used any of our builds. Put on one zero, their energies agreed within 0.13 meV per atom in nine of ten, but about one magnetic run in fifty ended in another state."}, "notes": ["The moments are spins alone, and a site's is that within a sphere whose radius is about 0.4 of its atom's shortest bond.", "A label such as Rh1 counts that element's sites, in the structure's order.", "Moments that are too large can reverse the polarisation's sign, as they do in iron.", "r²SCAN puts the magnetic metals Cr, Fe and Co too low in energy beside many of their compounds, so one that has been made can seem unstable, most of all where that element is among its competing phases.", "In our tests r²SCAN made most magnetic metals' net moments too large, a few by over half. A weak moment can be several times too large, and even a large one may not be real."], "caution": "Some of these results are doubtful; see the notes after them.", "structure": {"cell": {"a": 9.405, "c": 3.684}, "sites": [["Fe", "8h", 0.146, 0.2334, 0], ["Ni", "8h", 0.075, 0.6067, 0], ["Rh", "2a", 0, 0, 0], ["Rh", "8h", 0.2979, 0.4563, 0]], "relaxed_in": "r²SCAN", "starting_structure": "a calculated one from the Alexandria database"}, "values": {"magnetic_order": "ferromagnetic", "kind_of_order_is_decided_in_this_method": true, "net_moment_μB_per_formula_unit": 19.15, "magnetisation_T": 1.37, "site_moments_μB": {"Fe": 3.27, "Ni": 0.86, "Rh1": 0.55, "Rh2": 0.74}, "spin_polarisation_at_fermi_level_percent": -28, "list_of_orders": [{"order": "parallel spins", "energy_meV_per_magnetic_atom": 0}, {"order": "spins opposed in all of the Fe–Fe pairs at 2.70 Å, all at 3.66 Å and none at 3.68 Å", "energy_meV_per_magnetic_atom": 51}, {"order": "spins opposed in none of the Fe–Fe pairs at 2.70 Å, half at 3.66 Å and none at 3.68 Å", "energy_meV_per_magnetic_atom": 54}, {"order": "spins opposed in half of the Fe–Fe pairs at 2.70 Å, none at 3.66 Å and all at 3.68 Å", "energy_meV_per_magnetic_atom": 61}]}, "ground_state": {"method": "r²SCAN", "program": "dft", "energy_above_hull_meV_per_atom": 79}, "notes_on_the_results": {"notes": ["By their coarse meshes of k-points, the list's energies can be several meV off.", "The polarisation is averaged over about 0.1 eV, and is negative since it favours the minority spin.", "This is the lowest state found from 12 collinear starts. The list's distances and energies, per Fe or Ni atom, are from rougher runs with fewer k-points, on the structure relaxed from parallel spins. With the two compared states relaxed and with the full k-points, the best other state lies 47 meV per Fe or Ni atom higher. The list leaves out further states, from +65 up.", "The ground state leaves out spin–orbit coupling, which is strong on Rh, and can change or remove the moments, and with them the order and any gap."]}}